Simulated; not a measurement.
{"formula": "HfTi4Sn", "space_group": "P6/mmm", "property": "relaxed structure and formation energy", "method": {"name": "r²SCAN", "program": "dft", "known_error": "On alloys and other crystals with few anions or none in our tests, it missed measured formation enthalpies by 0.05 eV per atom and volumes by 1.5% on average. Its competing phases and elements may have used any of our builds. Put on one zero, their energies agreed within 0.13 meV per atom in nine of ten, but about one magnetic run in fifty ended in another state."}, "notes": ["A learned potential took the relaxation's first steps, and DFT finished it. No distortion of lower symmetry was looked for, except any that an order of spins or orbitals brings, so the crystal may be unstable against one.", "The values with spin–orbit coupling rest on a further run, with no atom moved and the spins started along c. All the others leave it out.", "The hull is built from a list of measured and predicted phases of these elements, in the same method. Most of those were relaxed by a learned potential and then loosely by DFT, which in a few left the potential's cell as it was.", "In our tests the cohesive energies of 22 transition metals missed by 0.4 eV per atom on average, and a compound carries its elements' errors in proportion.", "The states at the Fermi level are averaged over about 0.1 eV.", "The formation energy is relative to hcp Hf, ω-Ti (lower in r²SCAN than its usual form) and grey Sn.", "Our list of phases has no other structure of this formula, so none was compared.", "r²SCAN puts grey tin, the reference for Sn, about 0.1 eV per atom too far below white tin, the metal (against the real difference in Mehl et al., arXiv:2010.07168). So a metal's formation energy can be about 0.1 eV too high for each Sn atom, as our fit to measured intermetallics also finds, with a wide scatter. That changes its energy above the hull only where elemental Sn is a competing phase."], "caution": "Some of these results are doubtful; see the notes after them.", "values": {"formation_energy_eV_per_atom": -0.178, "energy_above_hull_meV_per_atom": 55, "cohesive_energy_eV_per_atom": 4.9, "band_gap_eV": 0.0, "states_at_fermi_level_per_eV_per_atom": 0.34, "unenhanced_sommerfeld_coefficient_mJ_per_K2_per_mol_of_atoms": 0.81, "density_g_per_cm3": 7.28, "volume_Å3_per_atom": 18.58, "magnetic_order": "antiferromagnetic", "kind_of_order_is_decided_in_this_method": true, "net_moment_μB_per_formula_unit": 0.0, "formation_energy_with_spin_orbit_eV_per_atom": -0.179, "band_gap_with_spin_orbit_eV": 0.0, "states_at_fermi_level_with_spin_orbit_per_eV_per_atom": 0.34, "dimensions_of_bonding": 3, "is_polar": false, "nearest_neighbours_Å": {"Ti–Ti": 2.73, "Hf–Sn": 2.89}, "neighbours": {"Hf": "2 Sn at 2.89 Å and 12 Ti at 3.08 Å", "Ti": "5 Ti (3 at 2.73, 1 at 2.85 and 1 at 2.92 Å), 3 Hf at 3.08 Å and 3 Sn at 3.09 Å", "Sn": "2 Hf at 2.89 Å and 12 Ti at 3.09 Å"}, "lowest_mixture_of_other_formulas": [{"formula": "Ti3Sn", "space_group": "Pm-3n", "share_of_atoms": 0.667, "formation_energy_eV_per_atom": -0.344, "structure_is_by_analogy": true}, {"formula": "HfTi2", "space_group": "P6/mmm", "share_of_atoms": 0.25, "formation_energy_eV_per_atom": -0.017, "structure_is_from": "OQMD"}, {"formula": "Hf", "share_of_atoms": 0.083}], "energy_above_that_mixture_meV_per_atom": 55}, "structure": {"cell": {"a": 4.723, "c": 5.771}, "sites": [["Hf", "1a", 0, 0, 0], ["Ti", "4h", "1/3", "2/3", 0.2471], ["Sn", "1b", 0, 0, 0.5]], "relaxed_in": "r²SCAN", "before_relaxation": {"source": "a calculated one from the Alexandria database", "space_group": "P6/mmm", "cell": {"a": 4.657, "c": 5.865}, "sites": [["Hf", "1a", 0, 0, 0], ["Ti", "4h", "1/3", "2/3", 0.2476], ["Sn", "1b", 0, 0, 0.5]]}}, "notes_on_the_results": {"notes": ["Only some starts reach its moments, and DFT often gives such a metal moments that the real one lacks, so this one's may not be real."]}, "run_times": {"relaxation_and_ground_state": ["The learned potential PET-MAD, first guess at the structure, which DFT may not use (6 atoms): 12 s on 4 vCPUs (Intel Xeon).", "r²SCAN single point, 27 runs: from 6 s (6 atoms, 100 k-points, spin-polarised) to 38 s (12 atoms, 324 k-points, spin-polarised, light settings) on 4 vCPUs, summing to 8.4 min.", "r²SCAN single point, 8 runs (12 atoms, spin-polarised, light settings): from 14 s (350 k-points) to 37 s (432 k-points) on 16 vCPUs, summing to 3.1 min.", "r²SCAN relaxation, 4 runs (6 atoms, 448 k-points, spin-polarised): from 9 s (4 steps) to 19 s (5 steps) on 16 vCPUs, summing to 51 s.", "r²SCAN single point with band energies (6 atoms, 1,089 k-points, bands at 176 k-points, spin-polarised): 18 s on 16 vCPUs (Intel Xeon).", "r²SCAN single point with density of states (6 atoms, 180 k-points, 1,440-point k-mesh for the density of states, spin-polarised): 18 s on 4 vCPUs (AMD EPYC).", "r²SCAN+SOC single point with density of states (6 atoms, 180 k-points, 1,440-point k-mesh for the density of states): 16 s on 16 vCPUs (AMD EPYC).", "Together these used 1.8 vCPU-hours."]}}